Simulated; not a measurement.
{"formula": "BaAg9In4", "space_group": "I4/mcm", "property": "orbital make-up of the electronic states", "method": {"name": "r²SCAN, with Löwdin's projections of the states", "program": "our DFT code", "known_error": "In our tests on 61 crystals, our DFT code and VASP agreed within 0.05 eV on a centre and 1 point on a share nine times in ten, but another choice of orbitals often changes a share by 10 to 60% of itself, and typically moves a centre by 0.1 eV, or by 0.3 for an early metal's d and 0.7 for a metal's p."}, "notes": ["Our DFT code projects the states on free atoms' orbitals, made orthogonal by Löwdin's method, and our own script averages over energy, so counts and shares are approximate.", "A shell's centre is the mean energy of the middle 80% of its filled states, over all its element's atoms, and its marks are the means around their 10% and 90% points. Its count includes its share of the bonds, so a formally empty shell has one too.", "Energies are from the Fermi level, and states are counted down to −12 eV, or −17 for Ba 5p, In 5s and In 5p. A shell may have gaps between its marks, so its centre is a mean and needn't be a level. Weight in a distant band can pull a mark far out, and the centre too.", "Densities of states are of both spins, and are converged to about 5%, except beside narrow peaks and in dips. Those at the Fermi level are averaged over about 0.1 eV, so beside a steep edge they take in its tail.", "The rest of the states lies in shells that aren't named, such as most elements' outer s, or in no orbital, as between the atoms. Most metals' empty p shells aren't projected on, so their neighbours' counts and shares take in part of that weight.", "The empty d shell of Ba is projected on for the shares, and not for the counts.", "The d shell of Ba is wide enough to take in part of the neighbours' states, so its weight at the Fermi level can be too high.", "These states are calculated without spin–orbit coupling, which would split Ba 5p and In 5p."], "values": {"filled_shells": {"Ba 5p": {"electrons_per_atom": 6.0, "centre_eV": -14.03, "lower_mark_eV": -14.1, "upper_mark_eV": -14.0}, "Ag 4d": {"electrons_per_atom": 9.8, "centre_eV": -4.91, "lower_mark_eV": -6.0, "upper_mark_eV": -3.8}, "In 5s": {"electrons_per_atom": 1.4, "centre_eV": -5.62, "lower_mark_eV": -8.1, "upper_mark_eV": -1.4}, "In 5p": {"electrons_per_atom": 2.6, "centre_eV": -2.67, "lower_mark_eV": -6.3, "upper_mark_eV": -0.3}}, "states_at_the_fermi_level_per_eV_per_atom": 0.45, "mean_states_per_eV_per_atom_in_ranges_from_the_fermi_level": {"−1.5 to 0 eV": 0.37, "−0.3 to 0 eV": 0.46, "0 to 0.3 eV": 0.41, "0 to 1.5 eV": 0.26}, "shares_at_the_fermi_level_percent": {"In 5p": 56, "Ba 5d": 11, "Ag 4d": 9, "In 5s": 5, "the rest": 19}, "states_at_the_fermi_level_per_eV_per_atom_of_its_element": {"Ba 5d": 0.67, "Ag 4d": 0.062, "In 5s": 0.084, "In 5p": 0.87}}, "structure": {"cell": {"a": 9.416, "c": 13.539}, "sites": [["Ba", "4a", 0, 0, 0.25], ["Ag", "4d", 0, 0.5, 0], ["Ag", "16k", 0.0594, 0.2028, 0], ["Ag", "16l", 0.1159, 0.6159, 0.3203], ["In", "16l", 0.1823, 0.6823, 0.1207]], "relaxed_in": "r²SCAN", "starting_structure": "a calculated one from the Alexandria database"}, "ground_state": {"method": "r²SCAN", "program": "our DFT code", "energy_above_hull_meV_per_atom": 7, "magnetic_order": "none"}, "notes_on_the_results": {"notes": ["Within 1.5 eV of the Fermi level the density of states, per eV and atom and averaged over about 0.1 eV, is highest (0.48) at −0.10 eV. It stays above half of that from −1.78 to +0.83 eV, which reaches beyond those 1.5 eV. Within 1.5 eV of the Fermi level it is lowest (0.12) at +1.15 eV."]}, "run_times": {"this_property": ["Our DFT code, r²SCAN single point with density of states, 2 runs (28 atoms, 6×6×6 k-mesh, 10×10×10 k-mesh for the density of states): 1.9 to 6.2 min each on 16 vCPUs.", "Of these, the runs added for the analysis of the shells (methods run: r²SCAN) used 31 vCPU-minutes.", "Of these, the runs added for the analysis of the Fermi level (methods run: r²SCAN) used 99 vCPU-minutes.", "A calculation may also rest on runs that weren't added for it."]}}